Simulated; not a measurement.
{"formula": "AgIn3", "space_group": "R-3m", "property": "optical response and colour of a metal", "method": {"name": "r²SCAN", "program": "dft", "known_error": "In our tests on 21 metals, its reflectance near 633 nm missed the measured one by 4 percentage points in the median, but by 19 to 28 in copper, TiN and AuAl₂, and in an earlier test by 38 in VN."}, "notes": ["The spectrum is that of independent particles, without local fields or spin–orbit coupling. The free electrons' damping isn't calculated, but taken as 0.1 eV. The transitions between bands are smeared by 0.1 eV, and their lifetimes, which would smooth peaks and dips, are left out.", "A reflectance is a flat surface's at normal incidence, and the colour is that of its mirror reflection in daylight. They and ε are means over polarisations. The film is free-standing and has that mean ε, and the sunlight is AM1.5G. The sphere is far smaller than the wavelength, and a value for a range is a mean over photon energy. The dip is the lowest clear local minimum from 390 to 750 nm, and its place is only rough.", "r²SCAN puts the filled d bands of Ag too high, so any transitions from them begin too low, in a true metal by some tenths of an eV.", "The lowest plasmon is taken as the first energy at which ε₁ rises through zero with an ε₂ under 2, or under 5 if that zero is sharp. The strongest peak of energy loss can lie far higher. Over 8 eV ε₁ often grazes zero, so the plasmon can be many eV wide, and another zero could have counted. Its energy hasn't been tested against measurement."], "values": {"unscreened_plasma_energy_of_free_electrons_eV": 8.08, "least_unscreened_plasma_energy_over_polarisations_eV": 6.28, "polarisation_of_plasmon_and_onset": "across c", "lowest_plasmon_eV": 10.44, "interband_onset_eV": null, "reflectance_percent": {"450 nm": 85, "550 nm": 84, "633 nm": 82, "650 nm": 81}, "permittivity_at_633_nm": {"ε1": -31, "ε2": 27}, "dip_in_reflectance": {"wavelength_nm": 670, "reflectance_percent": 81}, "interband_ε2": {"0.5 eV": 107, "0.75 eV": 79, "1 eV": 54, "1.25 eV": 36, "1.5 eV": 31, "2 eV": 25, "3 eV": 6.5, "5 eV": 1.4}, "plasmonic_quality_−ε1/ε2_at_633_nm": 1.1, "colour_CIELAB": {"L*": 93, "a*": -1, "b*": -1, "C*": 1}, "sunlight_absorbed_by_an_opaque_piece_percent": 15, "daylight_through_a_10_nm_film_percent": 13, "width_of_hyperbolic_range_eV": 0.0, "absorption_of_a_small_sphere_in_water_um2_per_um3": {"400 to 700 nm": 5.6, "700 to 1350 nm": 1.6}, "mean_interband_ε2_from_800_to_2500_nm": 58}, "structure": {"cell": {"a": 3.482, "c": 27.002}, "sites": [["Ag", "3a", 0, 0, 0], ["In", "3b", 0, 0, 0.5], ["In", "6c", 0, 0, 0.2563]], "relaxed_in": "r²SCAN", "starting_structure": "a calculated one from the Alexandria database"}, "ground_state": {"method": "r²SCAN", "program": "dft", "energy_above_hull_meV_per_atom": 59, "magnetic_order": "none"}, "notes_on_the_results": {"notes": ["The free electrons' plasma energy is 8.08 eV (8.8 across c and 6.3 along c). The plasmon is given for light polarised across c, where the crystal conducts best. With the transitions between bands, the lowest plasmon lies at 10.44 eV, where that polarisation's ε₁ rises through zero and ε₂, with the free electrons' part, is 0.41.", "For light polarised across c, the ε₂ of the transitions between bands is already over 1 at 0.3 eV, the lowest energy that is looked at, so no onset is given. A clear window, in which it stays under 1 just above the plasmon, is looked for only where the plasmon lies under 5 eV.", "At 633 nm, depending on the polarisation, it reflects 84% across c and 77% along c, a contrast of 7 points.", "The absorption of a small sphere of it in water has no strong, clear peak between 0.5 and 5 eV, but rises to 200 μm² per μm³ by 5 eV. The sphere's plasmon needs ε₁ near −3.5 and a small ε₂.", "The remaining notes are on the crystal's structure and ground state.", "Another structure of this formula, one built by analogy with a form of Ag₃In₈Ga, in space group Pm-3m, lies 52 meV per atom below the crystal."]}, "run_times": {"this_property": ["r²SCAN single point with independent-particle optics (4 atoms, 722 k-points, 361-point k-mesh for the optics, 60 bands, k·p interpolation between the k-points): 56 s on 4 vCPUs (Intel Xeon)."]}}